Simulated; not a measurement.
{"formula": "Lu4Zr3O12", "space_group": "P1", "property": "point defect", "of": {"defect": "F on O's site", "site": ["O", "1a", 0.0733, 0.5954, 0.9026]}, "method": {"name": "HSE06 supercell at one k-point, with the atoms held where r²SCAN left them after a search in PBEsol, and corrected for its size", "program": "VASP 6.6.1, with our DFT code for the band gap and the permittivities, and pydefect 0.10.1 for the correction"}, "notes": ["Only the nearest neighbours are listed, so longer bonds may be left out.", "The remaining notes are on the crystal's structure and ground state.", "The gap in r²SCAN is typically 20 to 30% too narrow, by our tests."], "caution": "Some of these results are doubtful; see the notes after them.", "values": {"host_band_gap_eV": 5.95, "stable_charges": [1, 0, -1], "transition_levels": [{"charges": "+1/0", "above_valence_band_eV": 5.05, "below_conduction_band_eV": 0.91}, {"charges": "0/-1", "above_valence_band_eV": 5.06, "below_conduction_band_eV": 0.89}]}, "structure": {"cell": {"a": 6.299, "b": 6.316, "c": 6.323, "alpha": 99.11, "beta": 99.59, "gamma": 99.35}, "sites": [["Lu", "1a", 0, 0, 0], ["Lu", "1a", 0.0888, 0.5499, 0.2497], ["Lu", "1a", 0.5334, 0.2961, 0.1751], ["Lu", "1a", 0.7014, 0.8251, 0.469], ["Zr", "1a", 0.2505, 0.0791, 0.5487], ["Zr", "1a", 0.3924, 0.6916, 0.8607], ["Zr", "1a", 0.7807, 0.3843, 0.7216], ["O", "1a", 0.0733, 0.5954, 0.9026], ["O", "1a", 0.2138, 0.256, 0.2942], ["O", "1a", 0.3155, 0.7618, 0.544], ["O", "1a", 0.3358, 0.0069, 0.9359], ["O", "1a", 0.4482, 0.3698, 0.7642], ["O", "1a", 0.4697, 0.6304, 0.1752], ["O", "1a", 0.5707, 0.1211, 0.4586], ["O", "1a", 0.7136, 0.7542, 0.8036], ["O", "1a", 0.817, 0.5025, 0.442], ["O", "1a", 0.8163, 0.2733, 0.0268], ["O", "1a", 0.9744, 0.125, 0.6782], ["O", "1a", 0.9806, 0.8699, 0.2945]], "relaxed_in": "r²SCAN", "starting_structure": "a guess, made by putting other elements into another crystal's structure, and relaxing or resizing it with learned potentials"}, "ground_state": {"method": "r²SCAN", "program": "our DFT code", "energy_above_hull_meV_per_atom": 0, "magnetic_order": "none"}, "notes_on_the_results": {"notes": ["Charges from +1 to −1 were calculated, in a supercell of 76 atoms whose images lie 9.6 Å apart. There, at one mean-value k-point, away from Γ, VASP relaxed 13 defect structures with PBEsol, and then, with r²SCAN, the best at each charge that the defect held. A relaxation stops, often at its first step in the second functional, once it is predicted to gain under 4 meV more in the first or 8 meV in the second, and that gain is counted. One that runs out of steps may have up to 50 meV left. The size correction (after Kumagai and Oba) uses a static permittivity of 19 to 23 by axis. Of three sites it is on the one that is lowest at a charge of +1, by 0.02 and 0.07 eV in PBEsol. Its other charges were started only there, and on another site its levels may differ. Of the twelve sites that O has, only three were calculated.", "VASP then ran HSE06 on four of the defect's structures and on the perfect cell, with the atoms held. Those are the states that were stable in r²SCAN or might become so, and the hybrid hasn't tested any other charge. The valence-band top is the perfect cell's highest level, moved by r²SCAN's step from its k-point to the true top, and the gap of 6.0 eV is HSE06's by our DFT code.", "As the Fermi level rises through the gap, the defect's charge goes from +1 to 0, then −1. (+1/0) lies 5.05 eV above the valence-band top and 0.91 eV below the conduction-band bottom. (0/−1) lies 5.06 eV above the valence-band top and 0.89 eV below the conduction-band bottom.", "Counting from the valence-band top, the study from r²SCAN's energies, in the same gap, has (+1/0) at 4.62 eV; (0/−1) unsettled at 5.35 eV. That study's energy at a charge of 0 isn't plain r²SCAN's, whose self-interaction tends to spread a carrier. The trapped electron's energy is taken from its orbital, as calculated in the same structure without that carrier.", "At a charge of +1, it has 2 Zr at 2.21 to 2.23 Å, 1 Lu at 2.36 Å and 3 O at 2.61 to 2.66 Å, where O had 2 Zr at 2.08 to 2.12 Å, 1 Lu at 2.25 Å and 3 O at 2.64 to 2.74 Å. At a charge of 0, with one unpaired electron and 61% of the atoms' spin on one Zr, it has 2 Zr at 2.26 Å, 2 Lu at 2.34 to 2.80 Å and 3 O at 2.61 to 2.65 Å, where O had 2 Zr at 2.08 to 2.12 Å, 2 Lu at 2.25 to 2.67 Å and 3 O at 2.64 to 2.74 Å. At a charge of −1, it has 2 Zr at 2.22 Å, 2 Lu at 2.55 to 2.77 Å and 2 O at 2.60 to 2.62 Å, where O had 2 Zr at 2.08 to 2.12 Å, 2 Lu at 2.25 to 2.67 Å and 2 O at 2.64 to 2.69 Å.", "With self-interaction taken out, the study in r²SCAN traps an electron 1.33 eV from the conduction-band bottom, at a charge of 0. Methods can differ by half an eV or more on such a carrier, even on one structure.", "The charge 0 is stable by only 0.01 eV, which is within this method's error, so it may not be stable at all. In the study in r²SCAN, the last electron at a charge of −1 is bound hardly more deeply, if at all, than one that traps itself in the perfect crystal, which gains 0.72 eV with its self-interaction avoided. So it may belong or pass to the host, and that charge may not be stable. HSE06 often makes so wide a gap too narrow, by a few tenths of an eV or, in the widest, by over 2 eV, so levels may lie further from one edge or both than is given, and one just inside the true gap may be missed.", "Another form of this crystal is 2 meV per atom lower, so this one may be unstable to a distortion that this supercell can't hold."], "on_the_method": {"known_error": "Twenty donors' levels were 0.13 eV from measured ones on average, but the eight deeper than 0.1 eV were 0.3 off and the worst 1.2."}}, "run_times": {"this_property": ["Our DFT code, r²SCAN single point (19 atoms, 48 k-points): 23 s on 4 vCPUs (AMD EPYC).", "Our DFT code, HSE06 single point with band energies (19 atoms, 3×3×3 k-mesh, bands at 9 k-points): 3.9 min on 16 vCPUs (AMD EPYC).", "Our DFT code, r²SCAN single point with band energies (19 atoms, 100 k-points, bands at 4 k-points): 18 s on 16 vCPUs (AMD EPYC).", "Our DFT code, r²SCAN DFPT Γ-point phonons, permittivity and Born charges with their ground state (19 atoms, 48 k-points, further k-points of its own for the field's response): 88 s on 16 vCPUs (AMD EPYC).", "pydefect, finite-size charge corrections, 21 runs: 1 to 4 s each on 4 vCPUs (AMD EPYC), summing to 56 s.", "Its runs, timed or not, include those on the perfect crystal, and the semilocal search for the defect's structures."]}}